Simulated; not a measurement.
{"formula": "C4H5ClN2O4", "space_group": "P2_1/c", "property": "effective masses", "method": {"name": "r²SCAN+rVV10 without spin–orbit coupling or phonons, as the bare bands' conductivity masses, averaged over each edge's carriers at 300 K", "program": "The DFT code and BoltzTraP2 26.3.1"}, "notes": ["A carrier's mass is the harmonic mean over directions.", "The distance to the next band is the least at one k-point, among the states within 0.1 eV of the edge.", "A density-of-states mass gives the effective density of states at 300 K, and can lie under the conductivity mass where a band isn't parabolic.", "Values are capped at 50 mₑ. A heavier mass is only rough, and the interpolation's noise can make it far too light.", "Coordinates of k are in the reciprocal axes of the conventional cell.", "The remaining notes are on the crystal's structure and ground state.", "In a crystal of molecules, the gap in r²SCAN+rVV10 was typically 35 to 45% narrower than by G₀W₀ in our tests."], "caution": "Some of these results are doubtful; see the notes after them.", "structure": {"cell": {"a": 5.11, "b": 8.505, "c": 15.074, "beta": 106.65}, "sites": [["C", "4e", 0.0149, 0.1026, 0.1261], ["C", "4e", 0.1351, 0.1862, 0.068], ["C", "4e", 0.1562, 0.6819, 0.3334], ["C", "4e", 0.194, 0.6584, 0.8522], ["H", "4e", 0.0555, -0.0219, 0.1373], ["H", "4e", 0.0917, 0.0274, 0.4212], ["H", "4e", 0.2582, 0.6254, 0.2882], ["H", "4e", 0.2688, 0.1299, 0.0333], ["H", "4e", 0.3227, 0.5827, 0.8249], ["O", "4e", 0.1703, 0.2241, 0.3596], ["O", "4e", 0.3955, 0.6259, 0.1392], ["O", "4e", 0.4305, 0.6376, 0.56], ["O", "4e", 0.4316, 0.1429, 0.7762], ["N", "4e", 0.0677, 0.5912, 0.9078], ["N", "4e", 0.0947, 0.162, 0.5507], ["Cl", "4e", 0.446, 0.2326, 0.8592]], "relaxed_in": "r²SCAN+rVV10", "starting_structure": "a measured one from the Crystallography Open Database"}, "values": {"electron_mass_mₑ": 9.5, "electron_masses_by_direction_mₑ": {"at 2° from a": 5.2, "along b": 10, "at 2° from the normal to the ab plane": 38}, "electron_density_of_states_mass_mₑ": 9.1, "effective_density_of_conduction_states_at_300_K_per_cm3": 6.9e+20, "conduction_bottom_at": "zone-boundary point k = (0.5, 0, 0)", "distance_to_the_next_conduction_band_eV": 0.0, "hole_mass_mₑ": 21, "hole_masses_by_direction_mₑ": {"at 10° from the normal to the ab plane": 12, "along b": 21, "at 10° from a": "over 50"}, "hole_density_of_states_mass_mₑ": 14, "effective_density_of_valence_states_at_300_K_per_cm3": 1.3e+21, "valence_top_at": "Γ", "distance_to_the_next_valence_band_eV": 0.0}, "ground_state": {"method": "r²SCAN+rVV10", "program": "dft", "energy_above_hull_meV_per_atom": 763, "magnetic_order": "none"}, "notes_on_the_results": {"notes": ["Holes, whose edge lies at Γ: 12.4 mₑ at 10° from the normal to the ab plane, 20.7 along b and 71 at 10° from a, with a harmonic mean of 21.0. Their density-of-states mass, with all bands and valleys, is 14.3 mₑ. At the edge's own wavevector, the next band lies 0.07 eV lower. Among the states within 0.1 eV of the edge, that vertical distance falls to zero.", "A check of the slopes at some points suggests that the interpolation makes the holes about 8% too heavy.", "The remaining notes are on the crystal's structure and ground state.", "Its volume ends 8% smaller than in the measured structure from which it began. The calculation leaves out thermal and zero-point expansion."], "on_the_method": {"known_error": "We have no test on crystals of molecules or on bands as narrow as its electrons' and holes', whose masses depend strongly on the functional, and whose real carriers often hop as small polarons."}}, "run_times": {"this_property": ["r²SCAN+rVV10 single point with band energies, 5 runs (64 atoms, 16 k-points): from 13 s (bands at 12 k-points) to 83 s (bands at 320 k-points) on 16 vCPUs, summing to 4.0 min.", "BoltzTraP2, band interpolation and Boltzmann transport (64 atoms, 16 bands, 211 irreducible k-points): 4 s on 4 vCPUs (AMD EPYC).", "Together these used 64 vCPU-minutes."]}}